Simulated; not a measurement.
{"material": "amorphous Hf₅₅Ti₄₅ oxide", "family": "amorphous high-κ oxides", "design": {"base": "Ti", "second": "Hf", "second_percent": 55, "third": null, "third_percent": 0, "fourth": null, "fourth_percent": 0, "nitrogen": 0}, "nominal_atomic_percent": {"Hf": 18.33, "O": 66.67, "Ti": 15.0}, "method": "One cell of this glass, which learned potentials quenched from the melt and DFT then relaxed. One cell's values scatter about the glass's. Springs kept the hot anions from pairing. So fast a quench leaves more disorder than a real glass has, and the composition may really crystallise or unmix. VASP then calculated the cells in r²SCAN+rVV10 at one k-point, without spin. A learned potential proposes how the ions follow a strain or a field, and directions in which it slides are pinned. That can leave one cell's modulus a fifth too high. The moduli are Voigt's averages, an upper bound. Neighbours are counted within 1.32 times the cation's usual distance to its three nearest anions, and their means are over the cations. The mean bond length averages each kind of bond's median. The formation energy is from the elements' crystals and molecules, with no correction. The electrons' responses are plain r²SCAN's. The spectrum is of independent electrons on a finer mesh, with the empty bands raised by HSE06's shift. Tauc's line is fitted where α is 30,000 to 200,000 per cm, and no gap is given where it ends well below the cells' lowest transitions. The index is at 633 nm, from ε∞ in a finite field, with that spectrum's dispersion.", "check_against_measurements": {"summary": "Against measurements on dense films and bulk glasses of oxides and oxynitrides, this method's mean error, and its root-mean-square error in a change, were: density 1% low and 5% (45 cases); Young's modulus 18% low and 21% (29 cases); index 1% high and 3% (34 cases); dielectric constant κ 3% low and 37% (76 cases); Tauc gap 13% low and 23% (31 cases, and 1 with no value). Over amorphous materials of all sorts, they were 1% high and 2% for 50 bond lengths, and 1% high and 13% for 53 coordination numbers. No formation energy or thermal conductivity was compared.", "properties": {"density": {"bar": "met", "least_change_taken_as_resolved": "12%"}, "Young's modulus": {"bar": "missed, with an error in a change of 21% (23% among films), against a bar of 11% and 64% for predicting no change", "least_change_taken_as_resolved": "26%"}, "refractive index": {"bar": "missed, with an error in a change of 4.1% among films, against a bar of 3.5% and 19% for predicting no change", "least_change_taken_as_resolved": "7%"}, "dielectric constant κ": {"bar": "missed, with an error in a change of 37% (45% among films), against a bar of 15% and 90% for predicting no change", "least_change_taken_as_resolved": "57%"}, "Tauc gap": {"bar": "missed, with an error in a change of 23%, against a bar of 9% and 39% for predicting no change", "least_change_taken_as_resolved": "26%"}, "mean bond length": {"bar": "missed, with an error in a change of 2.7% among films, against a bar of 2% and 22% for predicting no change", "least_change_taken_as_resolved": "4%"}, "mean coordination number": {"bar": "missed, with an error in a change of 13% (15% among films), against a bar of 10% and 69% for predicting no change", "least_change_taken_as_resolved": "17%"}}}, "atoms_in_the_cell": {"Hf": 18, "O": 66, "Ti": 15}, "density_g_per_cm3": 6.906, "youngs_modulus_gpa": 118.059, "mean_coordination": 5.97, "mean_bond_length_angstrom": 2.031, "formation_energy_ev_per_atom": -3.526, "static_dielectric_constant": 22.313, "refractive_index": 2.191, "tauc_gap_ev": 4.279, "bulk_modulus_gpa": 116.156, "shear_modulus_gpa": 44.363, "electronic_dielectric_constant": 4.598, "hse06_gap_between_levels_at_gamma_ev": 4.023, "failures": [], "structure_from_the_learned_potential": {"cubic_cell_side_angstrom": 10.639, "positions_angstrom": {"Hf": [[7.437, 4.198, 3.109], [2.194, 6.441, 5.776], [9.159, 7.877, 9.134], [10.633, 9.679, 4.615], [5.208, 0.692, 7.103], [6.782, 10.379, 10.224], [7.834, 0.93, 4.944], [0.433, 5.32, 8.568], [9.033, 1.363, 1.912], [1.264, 9.023, 7.73], [1.95, 1.846, 7.127], [7.648, 2.903, 7.738], [4.541, 4.163, 7.921], [2.404, 3.43, 10.412], [5.017, 5.923, 4.729], [1.304, 1.841, 3.448], [9.583, 4.99, 0.766], [4.258, 8.067, 1.548]], "O": [[5.979, 9.346, 1.254], [4.477, 3.871, 10.196], [9.324, 5.853, 9.607], [10.249, 8.369, 3.08], [6.623, 10.095, 6.256], [2.431, 7.309, 2.013], [1.04, 2.55, 5.43], [5.418, 10.144, 8.75], [8.893, 3.386, 1.61], [3.295, 2.045, 3.436], [3.942, 10.358, 5.8], [6.234, 3.967, 1.387], [0.487, 1.684, 1.593], [8.843, 7.319, 5.066], [3.866, 5.242, 6.346], [2.949, 4.463, 1.499], [6.65, 8.567, 4.077], [2.865, 7.759, 7.669], [0.222, 1.883, 8.265], [0.927, 3.788, 3.058], [7.923, 10.559, 2.986], [8.063, 0.939, 8.455], [6.139, 7.083, 6.118], [5.367, 3.89, 3.869], [0.231, 6.08, 1.836], [9.955, 9.58, 8.328], [8.418, 5.877, 2.315], [2.415, 1.464, 10.552], [1.693, 10.009, 9.427], [0.466, 4.081, 10.307], [3.951, 2.411, 6.248], [9.61, 0.159, 0.348], [5.075, 6.365, 2.667], [0.928, 4.88, 6.641], [4.597, 6.482, 0.276], [0.758, 6.275, 4.304], [10.571, 7.998, 0.011], [10.069, 0.876, 3.823], [0.296, 7.211, 7.94], [7.291, 1.415, 0.681], [3.744, 8.777, 10.331], [3.015, 5.326, 4.148], [3.329, 0.674, 8.068], [4.201, 9.432, 3.087], [0.848, 0.089, 6.602], [4.958, 1.013, 0.012], [1.455, 9.764, 1.45], [9.407, 4.603, 4.471], [6.504, 4.57, 7.198], [2.577, 3.399, 8.368], [5.672, 2.398, 8.466], [3.735, 7.568, 4.952], [1.766, 10.473, 4.021], [9.087, 4.508, 7.22], [7.958, 2.413, 3.636], [4.851, 6.033, 8.542], [7.055, 5.389, 4.718], [9.104, 2.116, 6.272], [6.554, 2.027, 6.139], [1.421, 8.463, 5.607], [5.792, 0.867, 4.011], [9.027, 10.04, 5.807], [2.215, 5.797, 9.453], [7.574, 3.515, 9.684], [8.12, 7.352, 7.431], [7.661, 8.673, 10.002]], "Ti": [[3.172, 9.341, 4.641], [1.764, 5.315, 2.857], [10.213, 3.765, 5.794], [6.18, 9.925, 3.01], [3.666, 0.013, 9.774], [3.601, 7.014, 9.219], [4.679, 2.314, 4.47], [0.788, 0.277, 0.262], [7.31, 8.483, 5.808], [7.664, 5.819, 6.464], [6.165, 2.738, 10.488], [4.701, 5.045, 1.329], [9.704, 0.624, 7.587], [9.644, 6.535, 3.683], [0.749, 8.059, 1.553]]}}, "structure_relaxed_by_dft": {"cubic_cell_side_angstrom": 10.624, "positions_angstrom": {"Hf": [[7.431, 4.187, 3.103], [2.196, 6.428, 5.762], [9.143, 7.858, 9.115], [10.616, 9.663, 4.605], [5.218, 0.69, 7.116], [6.807, 10.374, 10.208], [7.817, 0.924, 4.948], [0.407, 5.292, 8.543], [9.018, 1.368, 1.932], [1.257, 8.998, 7.714], [1.969, 1.84, 7.095], [7.645, 2.905, 7.743], [4.524, 4.138, 7.889], [2.393, 3.436, 10.39], [5.011, 5.929, 4.711], [1.313, 1.831, 3.44], [9.55, 4.977, 0.753], [4.26, 8.056, 1.542]], "O": [[5.963, 9.344, 1.252], [4.462, 3.864, 10.17], [9.294, 5.845, 9.584], [10.253, 8.364, 3.068], [6.612, 10.081, 6.245], [2.427, 7.293, 2.002], [1.04, 2.538, 5.407], [5.415, 10.133, 8.759], [8.885, 3.382, 1.631], [3.304, 2.049, 3.44], [3.93, 10.385, 5.789], [6.214, 3.957, 1.398], [0.482, 1.668, 1.592], [8.833, 7.347, 5.024], [3.872, 5.237, 6.322], [2.938, 4.48, 1.48], [6.601, 8.534, 4.095], [2.845, 7.714, 7.643], [0.218, 1.914, 8.227], [0.922, 3.777, 3.048], [7.922, 10.518, 3.011], [8.042, 0.921, 8.454], [6.137, 7.054, 6.134], [5.375, 3.888, 3.887], [0.214, 6.074, 1.831], [9.941, 9.561, 8.31], [8.395, 5.874, 2.306], [2.42, 1.466, 10.542], [1.686, 10.005, 9.401], [0.455, 4.079, 10.299], [3.949, 2.427, 6.267], [9.577, 0.141, 0.363], [5.059, 6.364, 2.652], [0.931, 4.873, 6.614], [4.616, 6.49, 0.258], [0.758, 6.27, 4.292], [10.577, 7.99, 10.606], [10.055, 0.879, 3.829], [0.296, 7.185, 7.934], [7.28, 1.415, 0.713], [3.717, 8.766, 10.321], [3.015, 5.334, 4.13], [3.331, 0.679, 8.069], [4.195, 9.419, 3.084], [0.844, 0.095, 6.594], [4.971, 1.033, 0.014], [1.461, 9.753, 1.445], [9.387, 4.593, 4.47], [6.495, 4.547, 7.181], [2.554, 3.392, 8.345], [5.67, 2.395, 8.461], [3.734, 7.572, 4.958], [1.762, 10.453, 4.01], [9.089, 4.492, 7.228], [7.933, 2.393, 3.629], [4.831, 6.007, 8.519], [7.052, 5.39, 4.706], [9.084, 2.104, 6.265], [6.537, 2.024, 6.139], [1.408, 8.45, 5.605], [5.786, 0.863, 4.008], [9.007, 10.011, 5.813], [2.214, 5.765, 9.435], [7.577, 3.501, 9.688], [8.133, 7.359, 7.393], [7.638, 8.646, 9.989]], "Ti": [[3.174, 9.335, 4.636], [1.751, 5.312, 2.846], [10.203, 3.75, 5.789], [6.177, 9.905, 3.011], [3.658, 0.019, 9.77], [3.59, 6.994, 9.197], [4.688, 2.314, 4.483], [0.772, 0.269, 0.254], [7.323, 8.474, 5.813], [7.631, 5.813, 6.45], [6.142, 2.725, 10.486], [4.692, 5.047, 1.3], [9.697, 0.625, 7.571], [9.63, 6.532, 3.66], [0.756, 8.05, 1.54]]}}, "run_times": ["melt and quench on the learned potential PET-MAD-S 1.6, 6 runs (99 to 102 atoms): 3,570 to 4,562 s each on 4 vCPUs (Intel Xeon).", "r²SCAN+rVV10 relaxation in VASP, 6 runs (99 to 102 atoms): 317 to 2,725 s each on 16 vCPUs (AMD EPYC, Intel Xeon).", "r²SCAN response to a field in VASP, 4 runs (99 to 102 atoms): 987 to 2,103 s each on 16 vCPUs (AMD EPYC, Intel Xeon).", "r²SCAN+rVV10 force constants in VASP, 4 runs (99 to 102 atoms): 640 to 1,059 s each on 16 vCPUs (AMD EPYC, Intel Xeon).", "r²SCAN+rVV10 elastic constants in VASP, 6 runs (99 to 102 atoms): 1,147 to 4,251 s each on 16 vCPUs (AMD EPYC, Intel Xeon).", "HSE06 levels in VASP, 4 runs (99 to 102 atoms): 198 to 263 s each on 16 vCPUs (AMD EPYC, Intel Xeon).", "r²SCAN optical spectrum in VASP, 4 runs (99 to 102 atoms): 755 to 1,145 s each on 16 vCPUs (AMD EPYC, Intel Xeon)."]}